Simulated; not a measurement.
{"film": "amorphous Ta₃N₅", "guest": "Re", "method": "Plane-wave PAW DFT in our DFT code, at Γ, in fixed periodic cells with one added atom of the guest. Many starts were proposed by a learned potential, and r²SCAN found every structure here, with a cutoff of 330 eV, coarse grids and a held total spin. Energies are single points at those structures, with a free spin and the program's search for lower electronic states, in r²SCAN, r²SCAN+rVV10 and PBEsol at 570 eV, and in HSE06 and DD-PBE0 at 510 eV. (The cutoffs are smooth, and the program's warnings quote their upper ends, 10% higher.) Another method may prefer another site, spin or path than r²SCAN's. DD-PBE0 is PBE0 with 1/ε∞ of exact exchange, here 0.11. A full shell with a wide gap was tested for a magnetic state only in r²SCAN. There is no spin–orbit coupling, and no thermal or zero-point term. A cell's highest filled and lowest empty Kohn–Sham levels are given where they lie at the guest, shifted for its images, which can put them outside the gap.", "cells": "The film is modelled by 5 periodic cells, with no surface, which were chosen from 8 for a low energy and a wide gap. They were quenched from the melt, with springs to keep hot anions from pairing: 3 by the learned potential NEP89, under 1 GPa, at a median of about 40 K/ps and 2 by the learned potential PET-MAD-S 1.6 at a median of about 300 K/ps. The learned potential PET-MAD-S 1.6 then annealed each briefly and kept whichever of 230 or more local disturbances lowered it, and r²SCAN+rVV10 relaxed it to zero stress. This record uses 2 of them.", "check_against_measurements": "We found no measured energy of solution or charge level to check these against. Ten ions' bonds in silica, two silicate glasses and As₂Se₃ were a mean of 3.7% from those in X-ray absorption, and mostly too long, which missed our mark of 3%. The measured ions have compensating charges nearby, which these lack, and six are in a glass of another composition.", "known_errors": "Cells scatter by a median 0.14 eV, and in 10 trials another seed's first search moved the stablest energy by a mean of 0.15 eV (each about 6% of a typical one), and at worst by 0.65 eV. In cells four times as large, 9 energies at charge +1 moved by a mean of 0.02 eV (about 1%), 16 at +2 by 0.10 eV (2%), and 10 at higher charges by 0.25 eV (5%), and at worst by 0.53 eV. About a tenth of charged sites have a potential that is centred away from the guest, and can be further off. VASP's r²SCAN, at the same structures, differed from 21 energies of solution by a mean of 0.04 eV (1.5%). A search twice as hard found a site over 0.1 eV lower for 16 of 81 charges, and ended that much higher for 3. Real films have rarer and deeper sites, and other defects, than a few small cells do, and their density may differ.", "film_alone": {"atoms_in_a_cell": {"N": 70, "Ta": 42}, "density_g_per_cm3": 10.28, "r²SCAN_permittivity_at_Γ_as_a_median_of_three_cells": {"static": 42.15, "optical": 8.98}, "gap_at_Γ_eV": {"r²SCAN": 1.71, "r²SCAN+rVV10": 1.7, "PBEsol": 1.41, "HSE06": 2.33, "DD-PBE0": 2.14}}, "definitions": "An energy of solution is that of moving one atom from its own crystal (hcp Re, relaxed in each semilocal method on a dense mesh), or from the vacuum, to the lowest site found in a cell. Any electrons go to or from the middle of that method's gap. A real contact sets another Fermi level, and each eV higher adds the charge × 1 eV, so a negative energy needn't mean that the metal dissolves. A charge is the whole cell's, and needn't be the guest's oxidation state. Its images are corrected by Kumagai and Oba's scheme. Charges from 0 to +6 were tried. A learned potential relaxed over 100 starts in a cell, in its voids and its bonds, and at each charge r²SCAN relaxed the lowest few and some others. The guest replaces no atom, so a slow reaction with the film could end lower. A charge has values only if r²SCAN leaves no loose electron, hole or spin in the film in at least half of the cells, though the film's own bonds may take up or give a pair of electrons. A level under 0 or over the gap lies in a band. Two of the film's atoms count as bonded up to 0.33 Å over their covalent radii's sum, unless both are Si, Ge, B or P and they share two or more N, O or C neighbours. A bond is listed as broken or made only if their distance also changes by over 0.5 Å, and a metal's contacts with metals, Si or Ge aren't listed.", "stablest_charge_at_mid-gap": {"r²SCAN": "+6", "r²SCAN+rVV10": "+6", "PBEsol": "+5", "HSE06": "+6", "DD-PBE0": "+6"}, "its_mean_energy_of_solution_eV": {"from_its_crystal": {"r²SCAN": -1.65, "r²SCAN+rVV10": -1.81, "PBEsol": -1.91}, "from_the_free_atom": {"r²SCAN": -9.15, "r²SCAN+rVV10": -9.77, "PBEsol": -10.7, "HSE06": -9.3, "DD-PBE0": -9.24}}, "references'_moments_μB": {"the_free_atom": 5.0}, "mean_charge_levels_over_the_valence_edge_eV": {"r²SCAN": {"+6/+5": 0.9, "+5/+2": 1.09, "+2/+1": 1.36}, "r²SCAN+rVV10": {"+6/+5": 0.89, "+5/+2": 1.08, "+2/+1": 1.35}, "PBEsol": {"+6/+5": 0.69, "+5/+2": 0.94, "+2/+1": 1.11}, "HSE06": {"+6/+5": 1.25, "+5/+2": 1.54, "+2/+1": 1.8}, "DD-PBE0": {"+6/+5": 1.11, "+5/+2": 1.34, "+2/+1": 1.6}}, "methods_agree_on": {"the_stablest_charge": false, "the_sign_from_its_crystal": true, "the_sign_from_the_free_atom": true}, "by_charge": {"+1": {"mean_from_its_crystal_eV": {"r²SCAN": -0.38, "r²SCAN+rVV10": -0.57, "PBEsol": -0.8}, "mean_from_the_free_atom_eV": {"r²SCAN": -7.88, "r²SCAN+rVV10": -8.53, "PBEsol": -9.58, "HSE06": -7.47, "DD-PBE0": -7.88}, "r²SCAN_lowest_sites": {"cell 1": {"from_its_crystal_eV": 0.24, "charge_correction_in_that_eV": 0.02, "film's_bonds_changed": {"broken": {"Ta–N": 2}, "made": {"Ta–N": 1}}, "neighbours_Å": "N 2.04, N 2.07, N 2.09, N 2.14, N 2.20, N 2.21, Ta 2.64", "guest's_Bader_charge_e": 1.53, "cell's_moment_μB": 0.0, "guest's_Hirshfeld_moment_μB": 0.69, "atoms_within_3.6_Å_of_the_guest_xyz": "N 1.94 0.43 -0.47; N -1.72 -0.13 1.14; N 0.42 1.89 0.79; N -1.15 1.46 -1.06; N -0.69 -1.19 -1.71; N 0.51 -2.08 0.55; Ta 0.68 2.15 -1.36; Ta 1.93 1.04 1.89; Ta -2.40 1.67 0.52; Ta 0.37 -2.82 -1.15; N 0.95 1.01 -3.03; Ta -1.21 -0.25 3.11; N 0.03 1.34 3.23; N 2.81 -0.94 1.88; Ta 1.53 -2.30 2.26"}, "cell 2": {"from_its_crystal_eV": -1.0, "charge_correction_in_that_eV": -0.02, "film's_bonds_changed": {"broken": {"Ta–N": 25}, "made": {"Ta–N": 26}}, "neighbours_Å": "N 1.85, N 1.97, N 2.16, N 2.17, N 2.20, N 2.30", "guest's_Bader_charge_e": 1.7, "cell's_moment_μB": 0, "highest_filled_level": {"over_the_film's_valence_edge_eV": 0.99, "share_on_the_guest": 0.25}, "atoms_within_3.6_Å_of_the_guest_xyz": "N -0.74 1.26 -1.14; N -1.53 -0.76 0.99; N 2.05 0.11 -0.68; N 0.64 1.32 1.59; N -0.22 -1.54 -1.56; N 0.99 -1.51 1.42; Ta -0.01 -2.73 0.05; Ta -0.99 0.39 2.54; Ta -0.99 -0.10 -2.63; Ta 2.73 -1.24 0.53; Ta 2.49 1.85 0.88; N 2.04 2.52 -0.89; N 2.03 -2.79 -0.62; Ta 2.23 1.25 -2.47; N -2.81 -0.66 -2.14"}}}, "+2": {"mean_from_its_crystal_eV": {"r²SCAN": -0.89, "r²SCAN+rVV10": -1.08, "PBEsol": -1.2}, "mean_from_the_free_atom_eV": {"r²SCAN": -8.39, "r²SCAN+rVV10": -9.04, "PBEsol": -9.99, "HSE06": -8.1, "DD-PBE0": -8.4}, "r²SCAN_lowest_sites": {"cell 1": {"from_its_crystal_eV": -0.31, "charge_correction_in_that_eV": 0.09, "film's_bonds_changed": {"broken": {"Ta–N": 2}, "made": {"Ta–N": 1}}, "neighbours_Å": "N 2.04, N 2.06, N 2.08, N 2.13, N 2.20, N 2.22, Ta 2.63", "guest's_Bader_charge_e": 1.54, "cell's_moment_μB": 1.0, "guest's_Hirshfeld_moment_μB": 0.7, "highest_filled_level": {"over_the_film's_valence_edge_eV": 0.57, "share_on_the_guest": 0.46}, "atoms_within_3.6_Å_of_the_guest_xyz": "N 1.94 0.44 -0.47; N -1.72 -0.13 1.13; N 0.41 1.89 0.79; N -1.15 1.45 -1.06; N 0.51 -2.06 0.56; N -0.69 -1.20 -1.73; Ta 0.68 2.15 -1.36; Ta 1.94 1.05 1.88; Ta -2.40 1.68 0.51; Ta 0.38 -2.82 -1.15; Ta -1.20 -0.23 3.10; N 0.96 1.02 -3.03; N 0.05 1.34 3.23; N 2.82 -0.93 1.89; Ta 1.53 -2.29 2.26"}, "cell 2": {"from_its_crystal_eV": -1.47, "charge_correction_in_that_eV": 0.03, "film's_bonds_changed": {"broken": {"Ta–N": 25}, "made": {"Ta–N": 26}}, "neighbours_Å": "N 1.76, N 2.00, N 2.11, N 2.13, N 2.22, N 2.36", "guest's_Bader_charge_e": 1.86, "cell's_moment_μB": 1.0, "guest's_Hirshfeld_moment_μB": 0.31, "highest_filled_level": {"over_the_film's_valence_edge_eV": 0.98, "share_on_the_guest": 0.24}, "atoms_within_3.6_Å_of_the_guest_xyz": "N -0.78 1.09 -1.14; N -1.50 -0.88 0.98; N 0.66 1.22 1.59; N 2.02 0.05 -0.65; N -0.20 -1.60 -1.52; N 0.98 -1.63 1.40; Ta -0.99 0.27 2.55; Ta -0.05 -2.84 0.06; Ta -0.99 -0.28 -2.77; Ta 2.72 -1.33 0.54; Ta 2.52 1.77 0.88; N 2.05 2.43 -0.89; Ta 2.23 1.16 -2.48; N 2.02 -2.87 -0.63"}}}, "+3": {"mean_from_its_crystal_eV": {"r²SCAN": -0.6, "r²SCAN+rVV10": -0.78, "PBEsol": -0.97}, "mean_from_the_free_atom_eV": {"r²SCAN": -8.1, "r²SCAN+rVV10": -8.74, "PBEsol": -9.76, "HSE06": -7.84, "DD-PBE0": -8.12}, "r²SCAN_lowest_sites": {"cell 1": {"from_its_crystal_eV": -0.32, "charge_correction_in_that_eV": 0.24, "film's_bonds_changed": {"broken": {"Ta–N": 2}, "made": {"Ta–N": 1}}, "neighbours_Å": "N 2.00, N 2.01, N 2.05, N 2.13, N 2.17, N 2.23, Ta 2.64", "guest's_Bader_charge_e": 1.75, "cell's_moment_μB": 0, "lowest_empty_level": {"over_the_film's_valence_edge_eV": 1.23, "share_on_the_guest": 0.4}, "atoms_within_3.6_Å_of_the_guest_xyz": "N 1.91 0.47 -0.32; N -1.59 -0.03 1.23; N -0.61 -1.12 -1.61; N -1.13 1.51 -0.99; N 0.42 1.93 0.88; N 0.55 -2.06 0.67; Ta 0.71 2.21 -1.25; Ta 1.95 1.09 1.99; Ta -2.35 1.75 0.61; Ta 0.47 -2.79 -1.04; N 1.03 1.07 -2.91; Ta -1.13 -0.18 3.22; N 2.85 -0.87 1.98; Ta 0.74 -0.86 -3.40"}, "cell 2": {"from_its_crystal_eV": -0.88, "charge_correction_in_that_eV": 0.26, "film's_bonds_changed": {"broken": {"Ta–N": 3}, "made": {"Ta–N": 1}}, "neighbours_Å": "N 1.97, N 1.98, N 2.01, N 2.04, N 2.08, Ta 3.08", "guest's_Bader_charge_e": 1.63, "cell's_moment_μB": 0, "highest_filled_level": {"over_the_film's_valence_edge_eV": 0.45, "share_on_the_guest": 0.28}, "atoms_within_3.6_Å_of_the_guest_xyz": "N -0.39 -1.93 -0.01; N 1.02 1.24 -1.16; N 0.39 0.83 1.78; N 1.95 -0.59 0.06; N -1.44 -0.06 -1.49; Ta -0.89 1.84 -1.97; Ta -2.52 -1.72 -0.36; Ta -2.72 1.17 0.86; N 1.06 -2.15 2.20; Ta 2.38 1.72 1.50; Ta 2.13 -2.53 0.40; Ta 3.07 0.42 -1.29; N -2.51 0.21 2.53"}}}, "+5": {"mean_from_its_crystal_eV": {"r²SCAN": -1.61, "r²SCAN+rVV10": -1.77, "PBEsol": -1.91}, "mean_from_the_free_atom_eV": {"r²SCAN": -9.11, "r²SCAN+rVV10": -9.73, "PBEsol": -10.7, "HSE06": -9.21, "DD-PBE0": -9.2}, "r²SCAN_lowest_sites": {"cell 1": {"from_its_crystal_eV": -1.27, "charge_correction_in_that_eV": 0.32, "film's_bonds_changed": {"broken": {"Ta–N": 15}, "made": {"Ta–N": 15}}, "neighbours_Å": "N 1.77, N 1.99, N 2.10, N 2.12, N 2.16, N 2.18", "guest's_Bader_charge_e": 2.0, "cell's_moment_μB": 0, "highest_filled_level": {"over_the_film's_valence_edge_eV": 0.5, "share_on_the_guest": 0.29}, "atoms_within_3.6_Å_of_the_guest_xyz": "N 0.88 0.66 1.38; N -1.83 -0.35 0.70; N 0.43 -2.02 0.35; N -0.81 -0.76 -1.81; N -0.46 2.02 -0.60; N 1.71 0.00 -1.34; Ta 0.75 -2.24 -1.54; Ta -1.24 -2.20 1.38; Ta 2.86 0.35 0.36; Ta -0.27 2.51 1.50; Ta 1.27 2.07 -1.73; Ta -2.74 -0.66 -1.08; N 2.28 2.31 0.03; N -1.42 1.74 2.77"}, "cell 2": {"from_its_crystal_eV": -1.95, "charge_correction_in_that_eV": 0.43, "film's_bonds_changed": {"broken": {"Ta–N": 26}, "made": {"Ta–N": 25}}, "neighbours_Å": "N 1.72, N 1.79, N 1.99, N 2.03, N 2.42, N 2.44", "guest's_Bader_charge_e": 2.33, "cell's_moment_μB": 0, "atoms_within_3.6_Å_of_the_guest_xyz": "N -0.68 1.30 -0.90; N -0.13 -1.31 -1.21; N -1.44 -0.43 1.31; N 1.98 0.28 -0.35; N 1.03 -1.55 1.56; N 0.75 1.37 1.88; Ta -1.08 0.01 -2.72; Ta -0.71 0.51 2.86; Ta 2.80 -1.13 0.76; Ta 0.42 -3.17 0.47; N -2.72 -0.61 -1.90; N 2.20 -2.60 -0.52; N 2.18 2.62 -0.67; Ta 2.63 1.97 1.11; Ta 2.32 1.36 -2.28"}}}, "+6": {"mean_from_its_crystal_eV": {"r²SCAN": -1.65, "r²SCAN+rVV10": -1.81, "PBEsol": -1.89}, "mean_from_the_free_atom_eV": {"r²SCAN": -9.15, "r²SCAN+rVV10": -9.77, "PBEsol": -10.67, "HSE06": -9.3, "DD-PBE0": -9.24}, "r²SCAN_lowest_sites": {"cell 1": {"from_its_crystal_eV": -1.25, "charge_correction_in_that_eV": 0.58, "film's_bonds_changed": {"broken": {"Ta–N": 15}, "made": {"Ta–N": 15}}, "neighbours_Å": "N 1.78, N 1.89, N 2.04, N 2.13, N 2.14, N 2.20", "guest's_Bader_charge_e": 2.19, "cell's_moment_μB": 1.0, "guest's_Hirshfeld_moment_μB": 0.45, "highest_filled_level": {"over_the_film's_valence_edge_eV": 0.45, "share_on_the_guest": 0.31}, "atoms_within_3.6_Å_of_the_guest_xyz": "N 0.91 0.67 1.37; N -1.73 -0.34 0.67; N 0.48 -1.95 0.32; N -0.76 -0.74 -1.84; N -0.37 2.01 -0.64; N 1.74 0.03 -1.34; Ta 0.80 -2.23 -1.57; Ta -1.17 -2.26 1.39; Ta -0.19 2.52 1.48; Ta 2.89 0.40 0.33; Ta -2.72 -0.68 -1.18; Ta 1.38 2.17 -1.81; N 2.31 2.35 0.04; N -1.36 1.76 2.74; N -3.08 1.26 -1.33"}, "cell 2": {"from_its_crystal_eV": -2.05, "charge_correction_in_that_eV": 0.53, "film's_bonds_changed": {"broken": {"Ta–N": 27}, "made": {"Ta–N": 25}}, "neighbours_Å": "N 1.72, N 1.79, N 2.00, N 2.04, N 2.41, N 2.44", "guest's_Bader_charge_e": 2.34, "cell's_moment_μB": 1.0, "atoms_within_3.6_Å_of_the_guest_xyz": "N -0.68 1.30 -0.90; N -0.13 -1.31 -1.22; N -1.45 -0.42 1.31; N 1.98 0.28 -0.35; N 1.03 -1.54 1.55; N 0.75 1.37 1.88; Ta -1.07 0.02 -2.72; Ta -0.73 0.53 2.85; Ta 2.81 -1.12 0.76; Ta 0.42 -3.17 0.47; N -2.72 -0.59 -1.91; N 2.20 -2.60 -0.53; N 2.17 2.62 -0.66; Ta 2.63 1.98 1.11; Ta 2.31 1.37 -2.27"}}}}, "charges_with_no_value": {"0": "In r²SCAN an electron lies in the film, away from the guest, in most or all of the cells.", "+4": "In r²SCAN an electron lies in the film, away from the guest, in most or all of the cells."}, "doubts": ["Some of these results are doubtful; see the notes after them."], "notes_on_the_results": {"doubts": ["At charge +1 in cell 1, in r²SCAN, r²SCAN+rVV10, PBEsol, HSE06 and DD-PBE0, an electron lies in the film, away from the guest.", "At charge +1 in cell 1, the state in r²SCAN, r²SCAN+rVV10, PBEsol, HSE06 and DD-PBE0 has a moment of about 0 μB, but the structure was found with 2.", "At charge +5 in cell 2, in r²SCAN, r²SCAN+rVV10 and PBEsol, an electron lies in the film, away from the guest.", "At charge +6 in cell 2, in r²SCAN, r²SCAN+rVV10, PBEsol and HSE06, an electron lies in the film, away from the guest.", "At charge +6 in cell 2, in DD-PBE0, much of the spin lies in the film, away from the guest."]}, "run_times": ["the guest's starting places, by geometry alone, 2 runs: 7 to 10 s each on 4 vCPUs (AMD EPYC 9755).", "relaxations with a learned potential, and not DFT, 28 runs (113 atoms): 6 to 26 s each on one shared H100.", "relaxations at each charge, in r²SCAN at the searches' cutoff, in our DFT code, 2 runs (113 atoms): 324 to 337 s each on one H100.", "single points in r²SCAN, then r²SCAN+rVV10, then PBEsol, with the search for lower states, in our DFT code, 14 runs (112 to 113 atoms): 168 to 1,149 s each on 8 vCPUs (AMD EPYC, AMD EPYC 9755).", "single points in HSE06, then DD-PBE0, with the search for lower states, in our DFT code, 2 runs (112 atoms): 21 to 22 s each on one H200.", "relaxations at each charge, in r²SCAN at the searches' cutoff, in our DFT code, 2 runs (113 atoms): 3,691 to 4,628 s each on 4 vCPUs (AMD EPYC 9755).", "single points in HSE06, then DD-PBE0, with the search for lower states, in our DFT code, 12 runs (113 atoms): 33 to 62 s each on one H100.", "relaxations of the film with the guest taken out, in r²SCAN at the searches' cutoff, in our DFT code, 2 runs (112 atoms): 922 to 1,336 s each on 4 vCPUs (AMD EPYC 9755).", "single points in r²SCAN, with the search for lower states, in our DFT code, 2 runs (112 atoms): 496 to 900 s each on 8 vCPUs (AMD EPYC 9755).", "the free atom in r²SCAN, in our DFT code (1 atoms): 25 s on 8 vCPUs (AMD EPYC).", "the free atom in r²SCAN+rVV10, in our DFT code (1 atoms): 38 s on 8 vCPUs (AMD EPYC).", "the free atom in PBEsol, in our DFT code (1 atoms): 18 s on 8 vCPUs (AMD EPYC).", "the free atom in HSE06, in our DFT code (1 atoms): 29 s on 8 vCPUs (AMD EPYC).", "the free atom in DD-PBE0, in our DFT code (1 atoms): 33 s on 8 vCPUs (AMD EPYC 9755).", "the guest's own crystal, relaxed in r²SCAN, in our DFT code (2 atoms): 18 s on 8 vCPUs (AMD EPYC).", "the guest's own crystal, relaxed in r²SCAN+rVV10, in our DFT code (2 atoms): 19 s on 8 vCPUs (AMD EPYC).", "the guest's own crystal, relaxed in PBEsol, in our DFT code (2 atoms): 13 s on 8 vCPUs (AMD EPYC)."]}